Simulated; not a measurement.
{"formula": "GaAs", "space_group": "F-43m", "property": "self-trapping of a carrier as a small polaron", "of": {"carrier": "electron"}, "method": {"name": "r²SCAN supercell at one k-point, searched from several distortions in PBEsol, with the carrier's self-interaction avoided by taking its energy from an orbital of the distorted, neutral cell and its forces from a run with a twentieth of it", "program": "VASP 6.6.1, with our DFT code for the permittivities", "known_error": "In 34 cases in oxides and halides, of which only three were free holes, it agreed with measurement on whether a carrier traps itself."}, "notes": ["A starting distortion around a single atom was calculated for Ga, and for no other element."], "values": {"trapping_energy_eV": 0.0}, "structure": {"cell": {"a": 5.666}, "sites": [["Ga", "4a", 0, 0, 0], ["As", "4c", 0.25, 0.25, 0.25]], "relaxed_in": "r²SCAN", "starting_structure": "a measured one from the Crystallography Open Database"}, "ground_state": {"method": "r²SCAN", "program": "our DFT code", "energy_above_hull_meV_per_atom": 0, "magnetic_order": "none"}, "notes_on_the_results": {"notes": ["The supercell has 54 atoms, and its images lie 12.0 Å apart. In that cell, at one mean-value k-point, away from Γ, VASP relaxed two starting distortions with PBEsol, in which none bound the electron, and then the likeliest of them with r²SCAN. In r²SCAN, at that k-point, the undistorted cell's lowest empty orbital is 57% on Ga and 43% on As, counting only what lies within spheres about the atoms, which would miss much of it if it is s-like.", "No self-trapped electron was found. From the likeliest starting structure it spread too far to count as localised in both functionals, even when the forces that it exerts on the atoms were artificially increased. So the trapping energy is given as 0. A large polaron, wider than the cell, isn't ruled out.", "The remaining notes are on the crystal's structure and ground state.", "At its size, the gap in r²SCAN is typically 20 to 40% too narrow, by our tests, and can be under half the real one."]}, "run_times": {"this_property": ["Our DFT code, r²SCAN single point (2 atoms, 6×6×6 k-mesh): 3 s on 4 vCPUs (AMD EPYC).", "Our DFT code, r²SCAN DFPT Γ-point phonons, permittivity and Born charges with their ground state (2 atoms, 8×8×8 k-mesh, 8×8×8 k-mesh for the density and further k-points of its own for the field's response): 16 s on 4 vCPUs (Intel Xeon).", "pydefect, finite-size charge corrections: 2 s on 4 vCPUs (AMD EPYC)."]}}